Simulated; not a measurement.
{"formula": "Mn3Cr2Si3O12", "space_group": "Ia-3d", "property": "band gap and magnetic moments under pressure", "method": {"name": "r²SCAN+U (U = 1.7 eV on Mn and 1 eV on Cr), from cells of slightly less and more volume with the shape and atoms relaxed, at 0 K", "program": "dft", "known_error": "In our tests of r²SCAN on nine mostly stiff crystals without moments, the gap's dE/d ln V was on average 1.0 eV from the measured one and its dE/dP 7 meV per GPa, though a soft crystal's error per GPa can be many times that, and those tests say nothing of a magnet's slopes."}, "notes": ["The remaining notes are on the crystal's structure and ground state.", "In our tests on oxides, the gap in r²SCAN with a U missed measured ones by 0.5 eV on average, and was about as often too wide as too narrow.", "r²SCAN+U can choose the wrong magnetic order, or give one to a crystal that really has none."], "values": {"gap_slope_with_pressure_meV_per_GPa": 6.8, "gap_slope_with_log_volume_eV": -1.15, "least_direct_gap_slope_with_log_volume_eV": -1.19, "log_moment_slope_with_log_volume": 0.03, "hydrostatic_bulk_modulus_GPa": 169}, "structure": {"cell": {"a": 11.782}, "sites": [["Mn", "24c", 0.125, 0, 0.25], ["Cr", "16a", 0, 0, 0], ["Si", "24d", 0.375, 0, 0.25], ["O", "96h", 0.036, 0.0509, 0.6558]], "relaxed_in": "r²SCAN+U (U = 1.7 eV on Mn and 1 eV on Cr)", "starting_structure": "a calculated one from the Materials Project"}, "ground_state": {"method": "r²SCAN+U", "program": "dft", "energy_above_hull_meV_per_atom": 14, "band_gap_eV": 3.28, "magnetic_order": "ferromagnetic"}, "notes_on_the_results": {"notes": ["With 2% less and more volume (steps of 0.02 in ln V), and the shape and atoms relaxed, in the same magnetic order, the pressure changes by +3.54 and −3.24 GPa, which is a bulk modulus of 169 GPa.", "The r²SCAN+U gap changes by +21 meV when squeezed and by −24 meV when stretched, so dE/d ln V is −1.15 eV and dE/dP is 6.8 meV per GPa.", "The least direct gap changes by +23 meV when squeezed and by −25 meV when stretched, so its dE/d ln V is −1.19 eV and its dE/dP is 7.0 meV per GPa.", "The integral of the spin density's size, which is 1.06 μB per atom, changes by −0.06% when squeezed and by +0.07% when stretched, so d ln m/d ln V is 0.03. The net moment doesn't change."]}, "run_times": {"this_property": ["r²SCAN+U relaxation in a fixed cell, 3 runs (80 atoms, 4×4×4 k-mesh, spin-polarised): from 56 s (2 steps) to 1.7 min (4 steps) on 16 vCPUs (AMD EPYC), summing to 3.9 min.", "r²SCAN+U single point with band energies, 6 runs (80 atoms, 4×4×4 k-mesh, spin-polarised): from 49 s (bands at 16 k-points) to 1.8 min (bands at 17 k-points) on 16 vCPUs (AMD EPYC), summing to 7.4 min.", "Together these used 3.0 vCPU-hours."]}}